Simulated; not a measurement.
{"formula": "Fe2Al", "space_group": "C2/m", "property": "electric field gradients and quadrupole couplings", "method": {"name": "r²SCAN", "program": "dft", "known_error": "In our tests on 74 crystals, none a known magnet or with a U, 83 quadrupole couplings lay typically 10% from the measured ones, but small ones can be far off, and in four salts with nearly degenerate d orbitals Fe's Mössbauer splittings were mostly 1.6 to 3 times too large."}, "notes": ["The gradients are for atoms at rest. Vzz is the tensor's principal value of largest size. A coupling is the size of eQVzz/h, for the isotope's tabulated quadrupole moment Q (Stone, IAEA, INDC(NDS)-0833, 2021). A site's number counts its element's sites in the structure's order.", "The gradients are those of the magnetic state, whose order, uneven filling of the orbitals or slight distortion can give a site a gradient or an asymmetry that the structure's symmetry forbids. Where it makes a site's atoms differ, the largest is given. An NQR line leaves out the hyperfine field of that order, which would split it.", "The remaining notes are on the crystal's structure and ground state.", "r²SCAN puts the magnetic metals Cr, Fe and Co too low in energy beside many of their compounds, so one that has been made can seem unstable, most of all where that element is among its competing phases.", "r²SCAN can give a metal moments that are too large, or that the real one lacks, and can choose the wrong order."], "caution": "Some of these results are doubtful; see the notes after them.", "structure": {"cell": {"a": 9.232, "b": 3.084, "c": 5.557, "beta": 108.35}, "sites": [["Fe", "4i", 0.0089, 0, 0.243], ["Fe", "4i", 0.338, 0, 0.9267], ["Al", "4i", 0.3386, 0, 0.4011]], "relaxed_in": "r²SCAN", "starting_structure": "a calculated one from the Alexandria database"}, "values": {"sites": {"Fe1": {"Vzz_1e21_V_per_m2": 0.9, "asymmetry": 0.28}, "Fe2": {"Vzz_1e21_V_per_m2": 3.28, "asymmetry": 0.03}, "Al": {"Vzz_1e21_V_per_m2": -1.24, "asymmetry": 0.02, "Vzz_axis": "at 41° to its shortest bond (to Fe)", "isotope": "27Al", "quadrupole_coupling_size_MHz": 4.4, "highest_NQR_line_MHz": 1.32}}}, "ground_state": {"method": "r²SCAN", "program": "dft", "energy_above_hull_meV_per_atom": 52, "magnetic_order": "ferromagnetic"}, "notes_on_the_results": {"notes": ["By Löwdin's projections, Al's p orbital along the axis of Vzz holds 0.98 electrons, and the two across it 0.84 each on average. These counts move charge from anions to cations, so they compare only between sites with like neighbours, and to about 0.03 electron. In our tests an imbalance of under 0.2 electron followed the gradient poorly.", "At Fe1 and Fe2, a coarser mesh of k-points may change the gradient by up to a quarter, or by 0.04 × 10²¹ V/m² where it is small.", "The remaining notes are on the crystal's structure and ground state.", "The crystal lies 52 meV per atom above another structure of this formula, one from Alexandria in space group P-3m1."]}, "run_times": {"this_property": ["r²SCAN single point with electric field gradients, 2 runs (6 atoms, spin-polarised): 83 s (2,646 k-points) and 2.8 min (5,408 k-points) on 16 vCPUs (Intel Xeon).", "r²SCAN single point (6 atoms, 1,152 k-points, spin-polarised): 38 s on 16 vCPUs (Intel Xeon).", "Together these used 76 vCPU-minutes."]}}